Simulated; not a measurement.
{"formula": "Sc4Ru3Ge", "space_group": "R-3m", "property": "Bader charges", "method": {"name": "r²SCAN, with Bader's analysis of the density", "program": "our DFT code", "known_error": "In our tests on over 100 crystals, our DFT code's and VASP's mean charges of an element differed by 0.01 e in the median, and by about 0.3 e at most, in perchlorates, where our DFT code's match a calculation with all the electrons."}, "notes": ["A Bader charge is not an oxidation state: in a salt it's usually smaller, and in an alloy it also counts how the atoms share the space.", "Our own script averages the atoms' charges, and gives any maximum of the density on a bond between two like atoms of a non-metal or metalloid to those atoms.", "Electrons between the atoms, as in an electride, count as an atom's unless the density has a maximum there."], "structure": {"cell": {"a": 4.543, "c": 22.475}, "sites": [["Sc", "6c", 0, 0, 0.1206], ["Sc", "6c", 0, 0, 0.3721], ["Ru", "3a", 0, 0, 0], ["Ru", "6c", 0, 0, 0.2486], ["Ge", "3b", 0, 0, 0.5]], "relaxed_in": "r²SCAN", "starting_structure": "a calculated one from the Alexandria database"}, "values": {"mean_charges_e": {"Sc": 1.49, "Ru": -1.54, "Ge": -1.34}, "mean_basin_volumes_Å3": {"Sc": 10.2, "Ru": 23.3, "Ge": 23.0}}, "ground_state": {"method": "r²SCAN", "program": "our DFT code", "energy_above_hull_meV_per_atom": 16, "magnetic_order": "none"}, "run_times": {"this_property": ["Our DFT code, r²SCAN single point with Bader charges (8 atoms, 864 k-points): 21 s on 4 vCPUs (AMD EPYC)."]}}